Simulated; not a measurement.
{"material": "amorphous SiO₂/largely crystalline HfO₂ with an oxide layer of 50% Ca and 50% Dy", "family": "dipole layers between amorphous silica and largely crystalline hafnia", "design": {"dopant": "Ca", "codopant": "Dy", "share": 50}, "added_cations_1e14_per_cm2": {"Ca": 3.63, "Dy": 3.63}, "method": "Learned potentials made this structure. NEP89 quenched the two films, and PET-MAD relaxed them, and then, with every mass set to 25 u, melted the middle of the stack at 5000 K, held it at 3200 K for 4.5 ps, cooled it to 1400 K in 9 ps and then to 100 K, and relaxed it. r²SCAN in our DFT code at 500 eV (PAW, Γ point, dipole correction) then relaxed it for up to 12 steps, towards 0.12 eV/Å. Atoms tagged 0 stayed where the potentials put them, and those tagged 2 moved as one body. The undoped stacks' and crystalline oxides' values were calculated beforehand in our DFT code, with the same PAW files. A threshold shift is the vacuum step of a blank, which is the same stack with a layer of HfO₂, less this stack's. The learned potential is poor for open 4f shells, so it melted Y in place of Dy, and only the DFT relaxation tells the two apart. There Dy is trivalent, with its 4f electrons held in the core, so their levels are left out of the gap.", "check_against_measurements": "This method missed its check: for six elements, differences between mean shifts were 0.32 V off, where 0.25 was allowed and predicting no change gives 0.44. That supports a large change's direction, and not its size. The other quantities are unchecked. No measured shift was compared for Ca. Measured with Dy alone, in other stacks: about −0.25 V from a 1 nm cap, of which an unknown share reached the interface (Van Elshocht et al., Journal of Vacuum Science and Technology B 27, 209, 2009).", "limits": "There is no silicon channel, gate metal or fixed charge, and the layer was put at the interface by hand. The potentials have no explicit long-range electrostatics. PET-MAD's energies favour large dipoles more than r²SCAN's do, so it probably exaggerates differences between layers. The slab's free faces can set its gap. The melt's height is fixed by an assumed volume for each oxide, which the added thickness mostly repeats.", "note": "This is one small glass. Its step scatters from glass to glass by 0.6 to 1.2 V, depending on the layer, so only the mean of many is a prediction. A state's shares are as our DFT code divides it among the atoms, and another division would give other shares.", "caution": "Some of these results are doubtful; see the notes after them.", "zero_of_the_shifts": "The blank only adds HfO₂ to HfO₂, which should shift nothing, yet its vacuum step lies 0.26 ± 0.05 V from that of the stack with no layer, for an unknown cause. So the zero of these shifts is unsure by about that much, and those from the blank were mostly more negative than the measured ones.", "threshold_shift_of_all_cells_V": {"mean": -0.68, "standard_error": 0.082, "cells": 128, "mean_from_the_stack_with_no_layer": -0.415}, "r2SCAN": {"vacuum_step_hafnia_less_silica_eV": -1.736, "slab_gap_eV": 4.003, "highest_filled_state_shares": {"Si": 0.01, "O": 0.94, "Hf": 0.04, "Dy": 0.0, "Ca": 0.02}, "lowest_empty_state_shares": {"Si": 0.0, "O": 0.39, "Hf": 0.61, "Dy": 0.0, "Ca": 0.0}, "threshold_shift_V": -0.568, "largest_force_left_eV_per_angstrom": 0.07, "dopants": {"Ca": {"effective_coordination_number": 4.23, "oxygen_bond_angstrom": 2.298, "share_of_its_oxygens_on_Si": 0.93, "share_of_its_oxygens_on_Hf": 0.27}, "Dy": {"effective_coordination_number": 4.96, "oxygen_bond_angstrom": 2.243, "share_of_its_oxygens_on_Si": 0.74, "share_of_its_oxygens_on_Hf": 0.37}}, "Si_O_Si_bridges": 38, "oxygens_on_one_Si": 20, "O_O_bonds": 0}, "structure_from_the_learned_potentials": {"cell_angstrom": [10.5, 10.5, 29.0], "elements": "Si O Si Si Si O O Si O O Si O O O O O Si O Si O O O O Si O Si Si O O O O Si O O O Si Si Si O O O Si Si Si Si O Si O O O O O O Si O O Si O O O O O O O O O Si O O Si O O Hf Hf O O O O Hf O Hf O O O O O O O Hf O O O O Hf Hf O O O Hf Hf O O Hf Hf O O O Hf O O O O O O O Hf Hf O Hf O O O O O O O O Hf O Hf O Hf Hf O O Hf O Hf O Hf O Hf Hf O Dy O Dy O O O O Dy Ca Dy O O Ca Ca O O O Ca", "tags": "000101000001100001110101011000110100001110110110101011000011010011101011212221211122111211212222122122212211221122212211112211121211211221221111111111111111111111", "positions_angstrom": [[4.517, 4.554, 6.239], [3.075, 4.313, 6.932], [4.161, 9.939, 6.256], [6.853, 8.914, 11.737], [8.043, 7.101, 6.322], [4.027, 0.691, 10.353], [4.951, 3.144, 5.582], [3.866, 0.668, 8.737], [1.1, 3.578, 8.599], [8.564, 9.489, 8.687], [5.426, 1.963, 6.599], [9.975, 10.297, 10.776], [1.08, 1.25, 12.171], [9.339, 2.092, 8.327], [1.422, 2.11, 6.492], [8.844, 5.83, 5.725], [1.598, 0.598, 7.072], [7.094, 9.107, 13.318], [6.074, 2.587, 13.39], [8.163, 8.343, 10.954], [9.036, 8.365, 6.384], [3.578, 5.847, 14.605], [6.899, 2.22, 7.165], [9.276, 2.786, 16.141], [2.257, 0.732, 8.551], [4.561, 6.794, 10.839], [9.361, 8.986, 10.052], [7.51, 6.721, 7.819], [4.508, 1.939, 7.953], [8.569, 0.456, 6.43], [1.042, 6.379, 11.811], [1.491, 7.661, 10.932], [5.689, 4.797, 7.346], [5.427, 4.046, 13.821], [2.621, 10.382, 6.036], [6.006, 6.187, 8.118], [9.541, 4.578, 6.44], [8.461, 1.982, 6.946], [3.038, 7.325, 10.398], [5.443, 6.111, 9.637], [0.193, 7.972, 9.912], [9.264, 9.726, 7.22], [4.779, 5.55, 13.612], [8.112, 7.336, 16.394], [1.624, 3.633, 7.046], [5.937, 6.626, 13.932], [0.508, 10.247, 12.062], [5.227, 0.574, 5.784], [6.382, 10.386, 11.163], [0.638, 4.596, 6.181], [0.905, 6.088, 14.417], [5.017, 7.252, 7.397], [1.623, 9.034, 11.81], [4.95, 0.431, 11.726], [9.304, 4.631, 8.074], [4.519, 5.859, 5.248], [5.155, 7.275, 5.771], [0.322, 10.137, 7.265], [10.499, 3.869, 16.366], [4.984, 2.022, 12.233], [6.736, 7.377, 5.387], [1.965, 7.989, 17.967], [4.384, 8.617, 5.349], [4.37, 9.854, 7.895], [3.554, 3.26, 16.408], [9.924, 3.391, 10.535], [0.608, 5.362, 13.02], [8.979, 3.137, 5.924], [4.333, 5.661, 12.005], [10.008, 3.449, 8.959], [7.547, 2.833, 12.853], [5.999, 1.517, 14.609], [3.671, 2.934, 22.232], [1.945, 6.642, 19.487], [8.914, 1.523, 21.747], [3.673, 1.562, 23.706], [1.924, 4.052, 21.93], [3.772, 0.168, 19.639], [0.172, 2.937, 22.227], [8.907, 7.651, 17.862], [5.551, 1.38, 19.616], [1.974, 5.18, 17.814], [5.419, 1.523, 21.746], [3.669, 6.821, 23.677], [1.935, 0.034, 17.937], [0.138, 7.973, 19.953], [5.515, 5.129, 18.428], [1.926, 9.308, 21.918], [5.19, 6.697, 19.644], [5.531, 2.665, 17.957], [7.171, 4.382, 23.751], [7.299, 5.951, 16.646], [3.668, 4.379, 23.752], [0.174, 8.192, 22.198], [5.419, 5.53, 23.316], [8.92, 4.049, 21.935], [9.521, 1.802, 14.926], [3.677, 9.618, 23.736], [8.924, 0.267, 23.324], [0.24, 9.357, 18.086], [5.419, 4.05, 21.94], [0.173, 4.382, 23.745], [7.174, 8.188, 22.202], [3.698, 3.903, 18.388], [0.17, 6.822, 23.67], [5.417, 6.777, 21.724], [3.831, 2.694, 20.064], [9.095, 6.639, 19.652], [5.428, 9.306, 21.921], [1.924, 6.781, 21.72], [9.139, 2.401, 17.795], [7.187, 7.642, 19.958], [7.168, 1.564, 23.708], [0.176, 9.619, 23.736], [0.173, 1.563, 23.697], [8.886, 1.256, 19.614], [3.675, 8.189, 22.2], [7.168, 6.822, 23.679], [7.136, 4.16, 17.749], [3.586, 7.972, 20.056], [7.232, 2.668, 19.993], [9.572, 4.867, 12.974], [8.915, 6.778, 21.721], [7.178, 9.619, 23.742], [10.475, 2.716, 20.11], [3.539, 5.446, 19.82], [4.01, 9.693, 16.104], [1.923, 5.53, 23.309], [7.143, 8.697, 16.296], [7.169, 2.936, 22.233], [0.188, 0.214, 19.76], [7.059, 9.229, 18.4], [8.921, 5.53, 23.311], [10.427, 9.463, 16.22], [8.679, 4.881, 18.763], [5.426, 0.268, 23.325], [1.927, 1.525, 21.745], [0.231, 3.921, 18.48], [8.924, 9.307, 21.919], [1.927, 0.268, 23.322], [7.119, 0.063, 20.0], [1.972, 1.197, 19.641], [3.618, 9.286, 18.069], [1.894, 2.746, 18.419], [4.699, 1.388, 16.238], [5.289, 8.013, 18.167], [5.293, 8.702, 14.47], [7.83, 3.537, 15.951], [0.312, 5.466, 19.799], [1.468, 3.947, 13.067], [4.378, 10.033, 12.912], [2.05, 4.613, 15.53], [8.655, 10.13, 14.89], [9.699, 2.712, 12.567], [10.192, 9.79, 13.348], [8.789, 10.256, 18.174], [0.642, 8.223, 14.622], [7.827, 5.329, 14.289], [5.543, 7.948, 11.428], [8.981, 7.248, 15.078], [5.643, 0.111, 17.912], [2.601, 2.689, 11.592]]}, "structure_after_r2SCAN": {"cell_angstrom": [10.5, 10.5, 29.0], "elements": "Si O Si Si Si O O Si O O Si O O O O O Si O Si O O O O Si O Si Si O O O O Si O O O Si Si Si O O O Si Si Si Si O Si O O O O O O Si O O Si O O O O O O O O O Si O O Si O O Hf Hf O O O O Hf O Hf O O O O O O O Hf O O O O Hf Hf O O O Hf Hf O O Hf Hf O O O Hf O O O O O O O Hf Hf O Hf O O O O O O O O Hf O Hf O Hf Hf O O Hf O Hf O Hf O Hf Hf O Dy O Dy O O O O Dy Ca Dy O O Ca Ca O O O Ca", "tags": "000101000001100001110101011000110100001110110110101011000011010011101011212221211122111211212222122122212211221122212211112211121211211221221111111111111111111111", "positions_angstrom": [[4.517, 4.554, 6.239], [3.075, 4.313, 6.932], [4.161, 9.939, 6.256], [6.935, 9.153, 11.687], [8.043, 7.101, 6.322], [4.048, 0.787, 10.332], [4.951, 3.144, 5.582], [3.866, 0.668, 8.737], [1.1, 3.578, 8.599], [8.564, 9.489, 8.687], [5.426, 1.963, 6.599], [10.123, 10.513, 10.544], [1.274, 1.458, 11.963], [9.339, 2.092, 8.327], [1.422, 2.11, 6.492], [8.844, 5.83, 5.725], [1.598, 0.598, 7.072], [7.101, 9.39, 13.267], [6.167, 2.848, 13.243], [8.328, 8.584, 11.048], [9.036, 8.365, 6.384], [3.728, 6.159, 14.602], [6.899, 2.22, 7.165], [9.262, 3.256, 15.981], [2.257, 0.732, 8.551], [4.618, 7.038, 10.775], [9.453, 9.142, 10.011], [7.51, 6.721, 7.819], [4.508, 1.939, 7.953], [8.569, 0.456, 6.43], [1.138, 6.401, 11.448], [1.542, 7.834, 10.82], [5.689, 4.797, 7.346], [5.512, 4.313, 13.659], [2.621, 10.382, 6.036], [6.006, 6.187, 8.118], [9.541, 4.578, 6.44], [8.461, 1.982, 6.946], [3.127, 7.659, 10.336], [5.431, 6.176, 9.635], [0.275, 8.152, 9.79], [9.264, 9.726, 7.22], [4.858, 5.83, 13.535], [8.086, 7.703, 16.185], [1.624, 3.633, 7.046], [6.032, 6.903, 13.766], [0.543, 10.534, 11.896], [5.227, 0.574, 5.784], [6.463, 10.614, 11.085], [0.638, 4.596, 6.181], [1.05, 6.516, 14.043], [5.017, 7.252, 7.397], [1.46, 9.111, 11.877], [5.025, 0.637, 11.662], [9.304, 4.631, 8.074], [4.519, 5.859, 5.248], [5.155, 7.275, 5.771], [0.322, 10.137, 7.265], [10.422, 4.408, 16.16], [5.068, 2.244, 12.114], [6.736, 7.377, 5.387], [1.907, 8.461, 17.708], [4.384, 8.617, 5.349], [4.37, 9.854, 7.895], [3.488, 3.653, 16.182], [9.935, 3.457, 10.524], [0.695, 5.584, 12.787], [8.979, 3.137, 5.924], [4.31, 5.968, 11.972], [10.008, 3.449, 8.959], [7.644, 3.048, 12.714], [6.106, 1.796, 14.485], [3.617, 3.427, 21.97], [1.899, 7.126, 19.232], [8.86, 2.016, 21.485], [3.619, 2.055, 23.444], [1.87, 4.545, 21.668], [3.714, 0.663, 19.373], [0.118, 3.43, 21.965], [8.883, 8.086, 17.624], [5.492, 1.837, 19.359], [1.93, 5.66, 17.57], [5.366, 2.017, 21.484], [3.615, 7.315, 23.415], [1.871, 0.514, 17.68], [0.086, 8.456, 19.696], [5.5, 5.558, 18.262], [1.872, 9.802, 21.656], [5.144, 7.172, 19.386], [5.457, 3.104, 17.701], [7.118, 4.876, 23.489], [7.256, 6.346, 16.48], [3.614, 4.873, 23.49], [0.121, 8.685, 21.936], [5.366, 6.023, 23.054], [8.866, 4.542, 21.673], [9.585, 2.225, 14.834], [3.623, 10.111, 23.474], [8.87, 0.76, 23.062], [0.193, 9.818, 17.81], [5.365, 4.543, 21.678], [0.12, 4.875, 23.483], [7.12, 8.682, 21.94], [3.666, 4.365, 18.142], [0.117, 7.315, 23.408], [5.363, 7.27, 21.462], [3.785, 3.177, 19.813], [9.055, 7.104, 19.412], [5.375, 9.8, 21.659], [1.87, 7.275, 21.458], [9.159, 2.868, 17.611], [7.14, 8.138, 19.707], [7.115, 2.057, 23.446], [0.122, 10.113, 23.474], [0.12, 2.056, 23.435], [8.847, 1.708, 19.369], [3.622, 8.682, 21.938], [7.115, 7.315, 23.417], [7.096, 4.558, 17.598], [3.536, 8.459, 19.796], [7.178, 3.172, 19.688], [9.668, 5.074, 12.857], [8.862, 7.271, 21.459], [7.124, 10.112, 23.48], [10.449, 3.183, 19.873], [3.489, 5.932, 19.558], [3.976, 10.116, 15.896], [1.869, 6.023, 23.047], [7.125, 9.07, 16.068], [7.115, 3.429, 21.971], [0.123, 0.677, 19.504], [7.014, 9.689, 18.157], [8.867, 6.023, 23.049], [10.345, 9.851, 15.954], [8.644, 5.337, 18.572], [5.373, 0.761, 23.063], [1.873, 2.019, 21.483], [0.196, 4.423, 18.267], [8.87, 9.8, 21.657], [1.873, 0.761, 23.06], [7.076, 0.539, 19.754], [1.898, 1.679, 19.381], [3.55, 9.751, 17.827], [1.843, 3.232, 18.178], [4.642, 1.794, 15.992], [5.234, 8.468, 17.904], [5.309, 8.95, 14.414], [7.78, 3.916, 15.785], [0.281, 5.954, 19.579], [1.553, 4.18, 12.977], [4.444, 10.234, 12.834], [2.029, 5.04, 15.341], [8.535, 10.654, 14.741], [9.818, 2.877, 12.57], [10.067, 10.386, 13.15], [8.724, 10.734, 17.888], [0.416, 8.592, 14.297], [7.89, 5.624, 14.1], [5.677, 8.165, 11.258], [8.976, 7.524, 14.889], [5.608, 0.563, 17.668], [2.668, 2.981, 11.389]]}, "notes_on_the_results": {"known_limit": "Where our DFT code holds a lanthanide's 4f shell in the core, it uses pslibrary's PAW files with an added f projector. That projector was set by agreement with VASP, so a repeat in VASP isn't wholly independent. "}, "run_times": ["melt and quench of 2 cells with the learned potential PET-MAD, 64 runs (162 atoms): 2,986 to 5,353 s each on 4 vCPUs (AMD EPYC, Intel Xeon).", "r²SCAN relaxation in our DFT code, 128 runs (162 atoms): 137 to 1,012 s each on 16 vCPUs (AMD EPYC, Intel Xeon).", "HSE06 single point in our DFT code, 4 runs (162 atoms): 480 to 729 s each on 16 vCPUs (AMD EPYC)."]}